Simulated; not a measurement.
{"formula": "RhPdZn6", "space_group": "Fmmm", "property": "optical response and colour of a metal", "method": {"name": "r²SCAN", "program": "dft", "known_error": "In our tests on 21 metals, its reflectance near 633 nm missed the measured one by 4 percentage points in the median, but by 19 to 28 in copper, TiN and AuAl₂, and in an earlier test by 38 in VN."}, "notes": ["The spectrum is that of independent particles, without local fields or spin–orbit coupling. The free electrons' damping isn't calculated, but taken as 0.1 eV. The transitions between bands are smeared by 0.1 eV, and their lifetimes, which would smooth peaks and dips, are left out.", "A reflectance is a flat surface's at normal incidence, and the colour is that of its mirror reflection in daylight. They and ε are means over polarisations. The film is free-standing and has that mean ε, and the sunlight is AM1.5G. The sphere is far smaller than the wavelength, and a value for a range is a mean over photon energy.", "The lowest plasmon is taken as the first energy at which ε₁ rises through zero with an ε₂ under 2, or under 5 if that zero is sharp. The strongest peak of energy loss can lie far higher. Over 8 eV ε₁ often grazes zero, so the plasmon can be many eV wide, and another zero could have counted. Its energy hasn't been tested against measurement."], "values": {"unscreened_plasma_energy_of_free_electrons_eV": 6.28, "least_unscreened_plasma_energy_over_polarisations_eV": 5.76, "polarisation_of_plasmon_and_onset": "along b", "lowest_plasmon_eV": 13.38, "interband_onset_eV": null, "reflectance_percent": {"450 nm": 56, "550 nm": 66, "633 nm": 71, "650 nm": 72}, "permittivity_at_633_nm": {"ε1": -14, "ε2": 14}, "interband_ε2": {"0.5 eV": 124, "0.75 eV": 47, "1 eV": 42, "1.25 eV": 32, "1.5 eV": 21, "2 eV": 13, "3 eV": 11, "5 eV": 8.1}, "plasmonic_quality_−ε1/ε2_at_633_nm": 0.99, "colour_CIELAB": {"L*": 85, "a*": 1, "b*": 8, "C*": 8}, "sunlight_absorbed_by_an_opaque_piece_percent": 27, "daylight_through_a_10_nm_film_percent": 31, "width_of_hyperbolic_range_eV": 0.0, "absorption_of_a_small_sphere_in_water_um2_per_um3": {"400 to 700 nm": 19, "700 to 1350 nm": 3.3}, "mean_interband_ε2_from_800_to_2500_nm": 44}, "structure": {"cell": {"a": 5.717, "b": 7.213, "c": 10.769}, "sites": [["Rh", "4a", 0, 0, 0], ["Pd", "4b", 0, 0, 0.5], ["Zn", "8i", 0, 0, 0.2462], ["Zn", "16j", 0.25, 0.25, 0.121]], "relaxed_in": "r²SCAN", "starting_structure": "a calculated one from the Alexandria database"}, "ground_state": {"method": "r²SCAN", "program": "dft", "energy_above_hull_meV_per_atom": 90, "magnetic_order": "none"}, "notes_on_the_results": {"notes": ["The free electrons' plasma energy is 6.28 eV (5.8 along a, 6.6 along b and 6.4 along c). The plasmon is given for light polarised along b, where the crystal conducts best. With the transitions between bands, the lowest plasmon lies at 13.38 eV, where that polarisation's ε₁ rises through zero and ε₂, with the free electrons' part, is 1.4.", "For light polarised along b, the ε₂ of the transitions between bands is already over 1 at 0.3 eV, the lowest energy that is looked at, so no onset is given. A clear window, in which it stays under 1 just above the plasmon, is looked for only where the plasmon lies under 5 eV.", "At 633 nm, by axis, ε is −4.7 + 16i along a, −22 + 13i along b and −14 + 13i along c. Depending on the polarisation, it reflects 57% along a, 82% along b and 73% along c, a contrast of 25 points.", "The absorption of a small sphere of it in water has no strong, clear peak between 0.5 and 5 eV, but rises to 67 μm² per μm³ by 5 eV. The sphere's plasmon needs ε₁ near −3.5 and a small ε₂."]}, "run_times": {"this_property": ["r²SCAN single point with independent-particle optics (8 atoms, 512 k-points, 100 bands, k·p interpolation between the k-points): 2.7 min on 4 vCPUs (Intel Xeon)."]}}